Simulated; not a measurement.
{"formula": "Ba2CaB6O12", "space_group": "R-3c", "property": "lattice thermal conductivity", "of": {"temperature_K": 300}, "method": {"name": "the phonons' Boltzmann equation with three-phonon, four-phonon and isotope scattering, and wave-like tunnelling between branches, on forces from r²SCAN", "program": "The DFT code, and phono3py 4.13, with our own scripts for the force constants, the four-phonon rates and the isotopes' scattering", "known_error": "In our test of r²SCAN near 300 K on 44 crystals that are bonded in three dimensions, it lay typically 13% above single crystals' measured values and 50% above polycrystals', and one in ten was off by a factor of 2. Our first tests had four-phonon rates from the quartic constants alone. With this record's method, on r²SCAN's or r²SCAN+rVV10's forces from the DFT code, 68 crystals' conductivities near 300 K lay a median of 12% above their measured values, and missed them by a factor of 1.3 on average. Most of those have no molecular ion."}, "notes": ["The crystal is taken as perfectly ordered, and any mixing of its elements on one kind of site, as in a solid solution, would usually lower the conductivity, and greatly if their masses differ widely.", "The conductivity is a mean over directions, for the perfect lattice as it is at 0 K, whether or not that survives to this temperature.", "The force constants were fitted to the forces in 34 randomly displaced supercells, with Born charges found by perturbation theory with r²SCAN.", "The strongest bonds set the cubic forces' share, which says little of a loosely held atom.", "The carriers' medians are weighted by the heat that each mode carries, and that of the free path needn't be the product of the other two. These medians follow whichever modes still carry the heat, so more scattering can raise them.", "Branches are counted from the lowest at each wavevector.", "The phonons' mesh has 147 wavevectors, and a listed mode's share of the heat is that of all its equivalent wavevectors together. The modes nearest Γ also stand for the longer waves that the mesh misses, so their shares, and those of the lowest frequencies, depend on the mesh.", "Tunnelling between branches is in the conductivity, and is left out of the shares of the heat and of the medians.", "The grains' walls are taken to scatter every phonon. The values by axis within one grain have the bulk crystal's tunnelling.", "An element's sites are numbered in the order in which the structure lists them.", "Wavevectors q are in the reciprocal axes of the conventional cell.", "The remaining notes are on the crystal's structure and ground state.", "The gap in r²SCAN is typically 20 to 30% too narrow, by our tests."], "values": {"conductivity_W_per_m_K": 2.5, "conductivity_by_axis_W_per_m_K": {"a": 2.7, "b": 2.7, "c": 1.9}, "isotopically_pure_conductivity_W_per_m_K": 2.5, "conductivity_in_100_nm_grains_W_per_m_K": 1.9, "conductivity_by_axis_within_one_100_nm_grain_W_per_m_K": {"a": 2.1, "b": 2.1, "c": 1.4}, "frequency_below_which_heat_is_carried_in_100_nm_grains_cm-1": {"50%": 49, "90%": 140}, "percent_of_heat_by_the_lowest_three_branches_in_100_nm_grains": 52, "lattice_thermal_diffusivity_mm2_per_s": 1.2, "isochoric_heat_capacity_MJ_per_m3_K": 1.99, "heat_carriers": {"median_free_path_nm": 29, "median_speed_km_per_s": 2.9, "median_lifetime_ps": 7.1, "percent_of_heat_capacity_that_carries_half_the_heat": 0.64}, "frequency_below_which_heat_is_carried_cm-1": {"50%": 48, "90%": 108}, "percent_of_heat_by_frequency_cm-1": {"0 to 40": 39, "40 to 60": 37, "60 to 80": 11, "80 to 100": 3, "100 to 120": 1, "120 to 140": 2, "140 to 160": 2, "160 to 180": 2, "over 180": 4}, "percent_of_heat_by_branch": {"1": 24, "2": 23, "3": 8, "4": 17, "5": 11, "6": 3, "7 to 126": 14}, "modes_that_carry_the_most_heat": [{"branch": 2, "at": "q = (1/7, 0, 0)", "equivalent_wavevectors": 6, "frequency_cm-1": 29, "speed_km_per_s": 3.6, "lifetime_ps": 27, "percent_of_heat": 7.9}, {"branch": 4, "at": "q = (1/7, 0, 0)", "equivalent_wavevectors": 6, "frequency_cm-1": 49, "speed_km_per_s": 6.0, "lifetime_ps": 8.9, "percent_of_heat": 7.5}, {"branch": 1, "at": "q = (0, 1/7, 1)", "equivalent_wavevectors": 6, "frequency_cm-1": 33, "speed_km_per_s": 3.3, "lifetime_ps": 18, "percent_of_heat": 5.0}, {"branch": 2, "at": "q = (1/7, 0, 1)", "equivalent_wavevectors": 6, "frequency_cm-1": 34, "speed_km_per_s": 3.0, "lifetime_ps": 21, "percent_of_heat": 4.6}, {"branch": 5, "at": "q = (1/7, 0, 1)", "equivalent_wavevectors": 6, "frequency_cm-1": 52, "speed_km_per_s": 4.8, "lifetime_ps": 7.1, "percent_of_heat": 4.2}, {"branch": 4, "at": "q = (0, 1/7, 1)", "equivalent_wavevectors": 6, "frequency_cm-1": 50, "speed_km_per_s": 5.0, "lifetime_ps": 6.7, "percent_of_heat": 4.1}, {"branch": 1, "at": "q = (1/7, 0, 1)", "equivalent_wavevectors": 6, "frequency_cm-1": 28, "speed_km_per_s": 3.3, "lifetime_ps": 14, "percent_of_heat": 3.8}, {"branch": 5, "at": "q = (0, 0, 1)", "equivalent_wavevectors": 2, "frequency_cm-1": 37, "speed_km_per_s": 3.7, "lifetime_ps": 21, "percent_of_heat": 3.3}], "heat_capacity_weighted_anharmonic_linewidth_percent_of_frequency": 2.5, "cubic_forces_at_classical_thermal_displacements_percent_of_harmonic": 13, "four_phonon_percent_of_heat_carrying_phonons_scattering": 6, "tunnelling_percent_of_conductivity": 11}, "structure": {"cell": {"a": 7.153, "c": 35.59}, "sites": [["Ba", "12c", 0, 0, 0.1462], ["Ca", "6a", 0, 0, 0.25], ["B", "36f", 0.0457, 0.2184, 0.4582], ["O", "36f", 0.0024, 0.2507, 0.7937], ["O", "36f", 0.0437, 0.2107, 0.5428]], "relaxed_in": "r²SCAN", "starting_structure": "a calculated one from the Materials Cloud three-dimensional crystals database, as copied in the data set Massive Atomic Diversity"}, "ground_state": {"method": "r²SCAN", "program": "dft", "energy_above_hull_meV_per_atom": 0, "magnetic_order": "none"}, "notes_on_the_results": {"notes": ["The isotopes' scattering is by Tamura's formula, with each atom's density of modes from our own sum over 7,936 wavevectors, in place of phono3py's widths.", "The four-phonon rates are our own sum of the golden rule. Beside the quartic constants, their amplitude has the cubic ones in second order, which cancel much of the quartic term where stiff bonds swing.", "Resonances, which the three-phonon rates already count, are subtracted from the four-phonon ones, and a rate that then falls below zero is set to zero.", "The conductivity along c may not be converged, since the mesh of phonons has no more wavevectors along c than the coarser one that checks it.", "The conductivity would be 6% higher without four-phonon scattering, and unchanged in the relaxation-time approximation.", "Our own correction for the longest sound waves, which phono3py's mesh samples poorly, gives 16% of the conductivity.", "Tunnelling isn't calculated again for the mean values without four-phonon scattering, with one isotope of each element and in grains, but is held at 0.27 W/(m K).", "By the fitted force constants, the lowest optical mode at Γ is 37 cm⁻¹, moving the atoms mostly perpendicular to c, with 60% of its kinetic energy on Ba and 30% on O (15% on O2 and 15% on O1); and the lowest mode of the waves that double the cell, at q = (0, 0, 3/2), is 19 cm⁻¹, moving the atoms mostly perpendicular to c, with 50% of its kinetic energy on Ba, 34% on O (17% on O2 and 17% on O1) and 11% on B. Under 40 cm⁻¹ the fit can be off by tens of cm⁻¹, and can hide a weak instability.", "A separate calculation of its harmonic spectrum, by frozen waves, found no imaginary mode at its own wavevectors."]}, "run_times": {"this_property": ["Drawing of randomly displaced supercells: 3 s on 4 vCPUs (AMD EPYC).", "r²SCAN single point, 36 runs: from 8 s (126 atoms, 2 k-points) to 64 s (210 atoms, 6 k-points) on 16 vCPUs (AMD EPYC), summing to 11 min.", "r²SCAN single point, 2 runs (126 atoms, 1 k-point): 19 to 20 s each on 4 vCPUs (AMD EPYC).", "r²SCAN DFPT permittivity and Born charges with their ground state (42 atoms, 25 k-points, further k-points of its own for the field's response): 23 s on 16 vCPUs (AMD EPYC).", "phono3py and our own script, phonon Boltzmann transport with three-phonon scattering and randomly sampled four-phonon processes, after a fit of force constants to given forces (42 atoms, 147 three-phonon q-points): 14 min on 16 vCPUs (AMD EPYC).", "Together these used 7.0 vCPU-hours."]}}